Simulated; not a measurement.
{"material": "amorphous SiO₂/largely crystalline HfO₂ with an oxide layer of 75% Ta and 25% B", "family": "dipole layers between amorphous silica and largely crystalline hafnia", "design": {"dopant": "Ta", "codopant": "B", "share": 25}, "added_cations_1e14_per_cm2": {"B": 1.81, "Ta": 5.44}, "method": "Learned potentials made this structure. NEP89 quenched the two films, and PET-MAD relaxed them, and then, with every mass set to 25 u, melted the middle of the stack at 5000 K, held it at 3200 K for 4.5 ps, cooled it to 1400 K in 9 ps and then to 100 K, and relaxed it. r²SCAN at 500 eV (PAW, Γ point, dipole correction) then relaxed it for up to 12 steps, towards 0.12 eV/Å. Atoms tagged 0 stayed where the potentials put them, and those tagged 2 moved as one body. The undoped stacks' and crystalline oxides' values were calculated beforehand in the DFT code, with the same PAW files. A threshold shift is the vacuum step of a blank, which is the same stack with a layer of HfO₂, less this stack's.", "check_against_measurements": "This method missed its check: for six elements, differences between mean shifts were 0.32 V off, where 0.25 was allowed and predicting no change gives 0.44. That supports a large change's direction, and not its size. The other quantities are unchecked.", "limits": "There is no silicon channel, gate metal or fixed charge, and the layer was put at the interface by hand. The potentials have no explicit long-range electrostatics. PET-MAD's energies favour large dipoles more than r²SCAN's do, so it probably exaggerates differences between layers. The slab's free faces can set its gap. The melt's height is fixed by an assumed volume for each oxide, which the added thickness mostly repeats.", "note": "This is one small glass. Its step scatters from glass to glass by 0.6 to 1.2 V, depending on the layer, so only the mean of many is a prediction. A state's shares are as the DFT code divides it among the atoms, and another division would give other shares.", "zero_of_the_shifts": "The blank only adds HfO₂ to HfO₂, which should shift nothing, yet its vacuum step lies 0.26 ± 0.05 V from that of the stack with no layer, for an unknown cause. So the zero of these shifts is unsure by about that much, and those from the blank were mostly more negative than the measured ones. This layer's mean shift is negative from the blank and positive from the stack with no layer, so the calculation doesn't show which way it moves a threshold.", "threshold_shift_of_all_cells_V": {"mean": -0.189, "standard_error": 0.071, "cells": 127, "mean_from_the_stack_with_no_layer": 0.075}, "r2SCAN": {"vacuum_step_hafnia_less_silica_eV": -1.272, "slab_gap_eV": 4.272, "highest_filled_state_shares": {"O": 0.95, "Si": 0.0, "Hf": 0.04, "Ta": 0.01, "B": 0.0}, "lowest_empty_state_shares": {"O": 0.37, "Si": 0.0, "Hf": 0.21, "Ta": 0.41, "B": 0.0}, "threshold_shift_V": -0.143, "largest_force_left_eV_per_angstrom": 0.083, "dopants": {"B": {"effective_coordination_number": 2.95, "oxygen_bond_angstrom": 1.364, "share_of_its_oxygens_on_Si": 0.2, "share_of_its_oxygens_on_Hf": 0.2}, "Ta": {"effective_coordination_number": 4.72, "oxygen_bond_angstrom": 1.921, "share_of_its_oxygens_on_Si": 0.15, "share_of_its_oxygens_on_Hf": 0.58}}, "Si_O_Si_bridges": 45, "oxygens_on_one_Si": 6, "O_O_bonds": 0}, "structure_from_the_learned_potentials": {"cell_angstrom": [10.5, 10.5, 30.0], "elements": "O O O O O Si Si O Si Si Si O Si Si O O O Si O Si Si O O Si Si Si O O O O O Si O O O O O O O O Si O O O Si O O O O O O O O Si O O O Si Si O Si Si Si O Si O Si O O O O O Hf O O O Hf O Hf O O O O O O O Hf O O O Hf Hf O O O O Hf O O O O O O Hf Hf O Hf O Hf O O Hf O O Hf Hf O O Hf O Hf O Hf O Hf O Hf O O Hf O Hf O O Hf O O O O O O O Hf Hf Ta O O O O Ta O Ta O O Ta O O O O O O Ta B B O Ta O O O O", "tags": "10101100000011110010110100110001001100111010000101011100101101001011011021122222121211221221222121211111111222211122211221121112221212122121121111111111111111111111111111", "positions_angstrom": [[9.593, 7.353, 10.312], [6.463, 9.793, 5.484], [8.346, 6.296, 12.308], [7.145, 3.904, 5.865], [6.332, 4.861, 12.904], [9.263, 0.824, 9.208], [5.062, 9.721, 6.322], [4.737, 3.018, 6.408], [2.286, 0.317, 6.402], [1.471, 7.931, 7.671], [6.609, 5.971, 8.757], [3.157, 4.156, 8.138], [2.097, 5.912, 11.938], [9.587, 6.074, 11.304], [1.26, 8.22, 9.266], [2.709, 4.886, 13.015], [5.326, 6.929, 8.383], [5.747, 4.28, 6.6], [2.673, 7.4, 12.251], [3.699, 2.698, 7.598], [0.075, 8.642, 10.292], [4.272, 1.658, 11.653], [3.79, 0.089, 5.766], [2.239, 3.941, 14.238], [8.681, 3.822, 6.433], [6.807, 9.943, 8.751], [9.782, 9.987, 9.931], [3.078, 0.194, 10.22], [4.597, 8.189, 6.212], [6.177, 4.528, 8.151], [0.676, 4.201, 8.777], [3.6, 1.764, 10.142], [8.748, 3.639, 8.053], [8.982, 10.395, 5.545], [0.483, 5.955, 12.109], [6.799, 5.632, 10.298], [1.889, 9.407, 7.113], [8.011, 6.479, 8.037], [9.733, 2.181, 9.962], [7.624, 0.795, 9.168], [2.157, 4.225, 9.407], [4.516, 2.015, 8.817], [3.311, 2.747, 14.405], [9.978, 0.842, 7.761], [9.97, 1.032, 6.145], [5.452, 10.163, 7.861], [8.366, 7.775, 5.722], [2.399, 2.839, 10.222], [2.732, 6.909, 7.418], [0.589, 8.884, 11.809], [0.962, 0.732, 5.538], [0.404, 0.773, 14.68], [3.998, 5.836, 20.902], [1.846, 8.685, 12.784], [9.45, 2.54, 5.786], [2.49, 1.681, 7.275], [5.875, 7.284, 11.928], [7.912, 9.303, 6.063], [6.27, 8.803, 11.623], [6.638, 9.028, 10.062], [9.066, 6.73, 6.777], [6.798, 5.978, 11.872], [4.341, 6.862, 7.073], [4.889, 5.607, 6.168], [3.737, 0.095, 11.734], [9.337, 5.275, 6.095], [9.736, 3.676, 9.327], [4.951, 9.63, 11.942], [0.046, 7.358, 7.107], [2.442, 5.458, 10.413], [9.334, 4.692, 10.505], [7.828, 9.237, 7.697], [9.506, 9.429, 22.976], [4.12, 7.665, 19.175], [1.436, 5.981, 20.528], [0.118, 0.679, 22.696], [6.837, 7.679, 24.067], [5.686, 2.429, 24.506], [4.246, 2.427, 22.986], [2.878, 9.421, 24.449], [9.223, 9.452, 20.769], [0.434, 5.93, 24.512], [1.438, 9.217, 20.159], [5.686, 5.932, 24.506], [6.317, 4.127, 18.893], [9.179, 2.409, 20.759], [6.838, 4.18, 24.072], [2.876, 5.924, 24.46], [1.095, 0.818, 18.88], [0.119, 4.178, 22.7], [9.503, 2.43, 22.979], [2.512, 4.149, 20.448], [2.841, 0.678, 22.501], [5.366, 4.177, 22.69], [2.877, 2.42, 24.465], [7.638, 8.678, 16.18], [9.504, 5.93, 22.975], [6.664, 2.394, 20.665], [0.434, 2.427, 24.516], [2.249, 4.762, 15.658], [9.125, 0.745, 18.813], [5.74, 0.364, 14.844], [7.389, 9.277, 12.689], [5.213, 2.366, 19.123], [7.211, 4.462, 14.623], [5.741, 8.103, 14.682], [10.47, 5.842, 19.142], [5.368, 7.676, 22.681], [4.249, 5.925, 22.986], [2.844, 7.665, 22.5], [8.125, 2.433, 24.444], [7.941, 7.647, 20.278], [5.058, 9.006, 17.165], [3.744, 4.399, 18.814], [1.586, 7.675, 24.085], [1.584, 4.174, 24.092], [8.094, 4.179, 22.487], [3.849, 0.643, 18.976], [5.301, 5.9, 19.237], [8.094, 0.683, 22.487], [6.835, 0.68, 24.07], [9.271, 5.946, 20.828], [2.692, 7.666, 20.482], [8.125, 9.43, 24.437], [2.48, 0.695, 20.38], [3.93, 2.504, 20.772], [7.796, 0.683, 20.354], [2.841, 4.167, 22.508], [0.435, 9.427, 24.513], [4.251, 9.426, 22.978], [4.547, 2.419, 17.155], [1.586, 0.675, 24.088], [10.334, 2.46, 17.092], [0.122, 7.68, 22.691], [7.806, 4.103, 20.388], [5.686, 9.429, 24.499], [8.126, 5.933, 24.439], [6.087, 2.931, 15.058], [8.096, 7.677, 22.484], [6.712, 9.289, 20.372], [6.761, 5.961, 20.652], [5.364, 0.679, 22.684], [10.374, 9.619, 18.927], [5.116, 9.538, 19.065], [10.413, 2.428, 18.831], [9.246, 4.213, 18.92], [1.484, 8.538, 14.363], [1.29, 4.205, 18.577], [6.368, 0.736, 18.813], [4.605, 1.826, 15.448], [3.121, 0.366, 15.761], [6.1, 7.553, 16.484], [4.401, 6.163, 17.106], [9.521, 7.661, 18.856], [7.026, 9.567, 14.571], [0.676, 9.426, 17.037], [9.208, 4.558, 14.541], [3.882, 9.471, 20.904], [8.65, 0.09, 14.655], [0.753, 3.42, 13.966], [6.792, 5.828, 15.896], [1.499, 10.045, 15.53], [9.923, 3.465, 14.249], [9.56, 1.054, 14.495], [1.38, 2.523, 20.547], [2.727, 5.326, 17.368], [6.687, 7.286, 18.478], [2.645, 10.114, 12.812], [1.597, 6.67, 17.914], [9.164, 2.303, 14.137]]}, "structure_after_r2SCAN": {"cell_angstrom": [10.5, 10.5, 30.0], "elements": "O O O O O Si Si O Si Si Si O Si Si O O O Si O Si Si O O Si Si Si O O O O O Si O O O O O O O O Si O O O Si O O O O O O O O Si O O O Si Si O Si Si Si O Si O Si O O O O O Hf O O O Hf O Hf O O O O O O O Hf O O O Hf Hf O O O O Hf O O O O O O Hf Hf O Hf O Hf O O Hf O O Hf Hf O O Hf O Hf O Hf O Hf O Hf O O Hf O Hf O O Hf O O O O O O O Hf Hf Ta O O O O Ta O Ta O O Ta O O O O O O Ta B B O Ta O O O O", "tags": "10101100000011110010110100110001001100111010000101011100101101001011011021122222121211221221222121211111111222211122211221121112221212122121121111111111111111111111111111", "positions_angstrom": [[9.574, 7.347, 10.274], [6.463, 9.793, 5.484], [8.316, 6.317, 12.284], [7.145, 3.904, 5.865], [6.361, 4.752, 12.858], [9.26, 0.825, 9.206], [5.062, 9.721, 6.322], [4.737, 3.018, 6.408], [2.286, 0.317, 6.402], [1.471, 7.931, 7.671], [6.609, 5.971, 8.757], [3.157, 4.156, 8.138], [2.033, 5.894, 11.975], [9.547, 6.08, 11.278], [1.259, 8.219, 9.264], [2.548, 4.826, 13.061], [5.326, 6.929, 8.383], [5.747, 4.28, 6.6], [2.613, 7.369, 12.345], [3.699, 2.698, 7.598], [0.059, 8.632, 10.274], [4.268, 1.585, 11.635], [3.79, 0.089, 5.766], [2.033, 3.935, 14.309], [8.681, 3.822, 6.433], [6.807, 9.943, 8.751], [9.772, 9.982, 9.92], [3.001, 0.208, 10.177], [4.597, 8.189, 6.212], [6.177, 4.528, 8.151], [0.676, 4.201, 8.777], [3.587, 1.755, 10.135], [8.748, 3.639, 8.053], [8.982, 10.395, 5.545], [0.423, 5.964, 12.104], [6.802, 5.612, 10.289], [1.889, 9.407, 7.113], [8.011, 6.479, 8.037], [9.736, 2.179, 9.961], [7.621, 0.8, 9.158], [2.158, 4.233, 9.414], [4.516, 2.015, 8.817], [3.07, 2.726, 14.493], [9.978, 0.842, 7.761], [9.97, 1.032, 6.145], [5.452, 10.163, 7.861], [8.366, 7.775, 5.722], [2.412, 2.853, 10.232], [2.732, 6.909, 7.418], [0.559, 8.859, 11.791], [0.962, 0.732, 5.538], [-0.087, 0.672, 14.653], [3.749, 5.532, 20.888], [1.78, 8.682, 12.813], [9.45, 2.54, 5.786], [2.49, 1.681, 7.275], [5.835, 7.214, 11.914], [7.912, 9.303, 6.063], [6.202, 8.743, 11.609], [6.671, 9.026, 10.078], [9.066, 6.73, 6.777], [6.789, 5.928, 11.87], [4.341, 6.862, 7.073], [4.889, 5.607, 6.168], [3.666, 0.045, 11.68], [9.337, 5.275, 6.095], [9.734, 3.674, 9.326], [4.83, 9.507, 11.814], [0.046, 7.358, 7.107], [2.42, 5.455, 10.448], [9.313, 4.685, 10.498], [7.828, 9.237, 7.697], [9.216, 9.159, 22.981], [4.094, 7.42, 19.32], [1.176, 5.676, 20.67], [-0.171, 0.409, 22.702], [6.548, 7.408, 24.072], [5.396, 2.159, 24.512], [3.957, 2.157, 22.992], [2.588, 9.15, 24.454], [8.971, 9.194, 20.762], [0.144, 5.659, 24.518], [1.21, 8.9, 20.181], [5.397, 5.662, 24.512], [6.18, 3.855, 18.903], [8.925, 2.11, 20.797], [6.549, 3.909, 24.078], [2.587, 5.654, 24.466], [0.876, 0.469, 18.93], [-0.17, 3.907, 22.705], [9.214, 2.159, 22.984], [2.313, 3.911, 20.432], [2.551, 0.407, 22.507], [5.077, 3.907, 22.696], [2.588, 2.149, 24.47], [7.467, 8.463, 16.16], [9.215, 5.659, 22.98], [6.419, 2.137, 20.698], [0.145, 2.156, 24.521], [2.019, 4.828, 15.688], [8.903, 0.488, 18.814], [5.297, 0.087, 14.855], [7.218, 9.23, 12.779], [5.003, 2.134, 19.15], [7.103, 4.187, 14.589], [5.545, 7.878, 14.717], [10.296, 5.59, 19.221], [5.078, 7.405, 22.686], [3.96, 5.655, 22.991], [2.554, 7.395, 22.506], [7.836, 2.163, 24.45], [7.716, 7.367, 20.271], [4.917, 8.705, 17.215], [3.6, 4.131, 18.799], [1.297, 7.404, 24.091], [1.295, 3.904, 24.097], [7.804, 3.909, 22.493], [3.624, 0.429, 18.963], [5.146, 5.626, 19.251], [7.804, 0.413, 22.492], [6.545, 0.41, 24.075], [9.015, 5.655, 20.826], [2.484, 7.361, 20.431], [7.836, 9.16, 24.442], [2.273, 0.414, 20.383], [3.664, 2.236, 20.788], [7.552, 0.413, 20.37], [2.552, 3.897, 22.513], [0.146, 9.157, 24.519], [3.961, 9.155, 22.984], [4.466, 2.19, 17.149], [1.297, 0.405, 24.093], [10.316, 2.157, 17.128], [-0.168, 7.41, 22.697], [7.611, 3.832, 20.4], [5.397, 9.159, 24.505], [7.836, 5.663, 24.444], [5.846, 2.699, 14.908], [7.806, 7.407, 22.49], [6.485, 9.015, 20.35], [6.535, 5.696, 20.699], [5.075, 0.409, 22.69], [10.161, 9.314, 18.956], [4.892, 9.328, 19.077], [10.175, 2.071, 18.873], [9.133, 3.895, 18.977], [1.307, 8.589, 14.36], [1.177, 4.137, 18.511], [6.157, 0.503, 18.831], [4.356, 1.672, 15.43], [2.707, 0.369, 15.811], [5.974, 7.269, 16.496], [4.284, 5.953, 17.186], [9.357, 7.369, 18.884], [6.733, 9.418, 14.637], [0.324, 9.237, 17.01], [9.094, 4.681, 14.632], [3.616, 9.248, 20.891], [8.099, 0.271, 14.882], [0.548, 3.367, 14.06], [6.585, 5.53, 15.858], [1.098, 10.046, 15.563], [9.746, 3.544, 14.393], [9.111, 1.114, 14.662], [1.113, 2.314, 20.402], [2.555, 5.199, 17.449], [6.617, 6.932, 18.456], [2.594, 10.098, 12.787], [1.654, 6.623, 18.273], [8.837, 2.444, 14.387]]}, "run_times": ["melt and quench of 2 cells with the learned potential PET-MAD, 64 runs (170 atoms): 2,229 to 7,857 s each on 4 vCPUs (AMD EPYC, Intel Xeon).", "r²SCAN relaxation, 128 runs (170 atoms): 117 to 1,176 s each on 16 vCPUs (AMD EPYC, Intel Xeon).", "HSE06 single point, 4 runs (170 atoms): 427 to 1,407 s each on 16 vCPUs (AMD EPYC, Intel Xeon)."]}